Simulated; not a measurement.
{"formula": "Cu10Te4S13", "space_group": "Cm", "property": "point defect", "of": {"defect": "interstitial S"}, "method": {"name": "HSE06 supercell at one k-point, with the atoms held where r²SCAN left them after a search in PBEsol, and corrected for its size", "program": "VASP 6.6.1, with our DFT code for the band gap and the permittivities, and pydefect 0.10.1 for the correction"}, "notes": ["Charges from +2 to −2 were calculated, in a supercell of 54 atoms whose images lie 10.1 Å apart. There, at one mean-value k-point, away from Γ, VASP relaxed 17 defect structures with PBEsol, and then, with r²SCAN, the best at each charge that the defect held. A relaxation stops, often at its first step in the second functional, once it is predicted to gain under 4 meV more in the first or 8 meV in the second, and that gain is counted. One that runs out of steps may have up to 50 meV left. The size correction (after Kumagai and Oba) uses a static permittivity of 12.5 to 13.7 by axis.", "Each charge's spin was chosen at a k-point that splits degenerate levels, and in PBEsol unless another came close there, so a higher one may be the true one. Only its likeliest places were calculated, so a lower one may have been missed. Only the nearest neighbours are listed, so longer bonds may be left out.", "The remaining notes are on the crystal's structure and ground state.", "r²SCAN puts Cu's and Ag's filled d levels too high, so such a compound's gap is typically 0.6 to 1.1 eV too narrow, and can close."], "caution": "Some of these results are doubtful; see the notes after them.", "structure": {"cell": {"a": 10.142, "b": 14.619, "c": 8.914, "beta": 124.49}, "sites": [["Cu", "2a", 0, 0, 0], ["Cu", "2a", 0.4311, 0, 0.9897], ["Cu", "4b", 0.0952, 0.3742, 0.7456], ["Cu", "4b", 0.2147, 0.2545, 0.4976], ["Cu", "4b", 0.3305, 0.1098, 0.2265], ["Cu", "4b", 0.3356, 0.3747, 0.2451], ["Te", "2a", 0.2112, 0, 0.5283], ["Te", "2a", 0.6991, 0, 0.4696], ["Te", "4b", 0.4698, 0.2646, 0.9831], ["S", "2a", 0.2286, 0, 0.02], ["S", "2a", 0.7419, 0, 0.7711], ["S", "2a", 0.9631, 0, 0.2229], ["S", "4b", 0.0781, 0.3867, 0.9921], ["S", "4b", 0.1995, 0.2363, 0.7438], ["S", "4b", 0.3419, 0.1263, 0.4807], ["S", "4b", 0.3693, 0.3747, 0.5203], ["S", "4b", 0.453, 0.2401, 0.2453]], "relaxed_in": "r²SCAN", "starting_structure": "a calculated one from the Open Quantum Materials Database"}, "values": {"host_band_gap_eV": 1.25}, "ground_state": {"method": "r²SCAN", "program": "our DFT code", "energy_above_hull_meV_per_atom": 19, "magnetic_order": "none"}, "notes_on_the_results": {"notes": ["VASP then ran HSE06 on five of the defect's structures and on the perfect cell, with the atoms held. Those are the states that were stable in r²SCAN or might become so, and the hybrid hasn't tested any other charge. The valence-band top is the perfect cell's highest level, moved by r²SCAN's step from its k-point to the true top, and the gap of 1.2 eV is HSE06's by our DFT code. These values leave out spin–orbit coupling, which narrows the ground state's gap by 0.02 eV.", "The study in r²SCAN has these doubts. At a charge of 0 the search missed a lower structure, that of the next charge, so its energy and levels aren't settled. That charge may be the lowest in mid-gap, so the energy there isn't settled. The hybrid ran only on its structures, so a level beside a charge of 0 isn't settled here either.", "A carrier that is widely spread in r²SCAN isn't shown to be localised in the hybrid. In so small a cell its exchange with itself and the size correction then make its level too deep, so that isn't settled.", "As the Fermi level rises through the gap, the defect's charge seems to go from +1 to 0. (+1/0) isn't settled, and came out 0.53 eV above the valence-band top and 0.72 eV below the conduction-band bottom. No negative state was found to be stable in the gap (though the crossing (0/−2) lies only 0.08 eV inside the conduction band).", "Counting from the valence-band top, the study from r²SCAN's energies, in the same gap, has (+2/+1) at 0.04 eV; (+1/0) at 0.30 eV; (0/−2) at 1.21 eV. Not all of that study's levels are settled.", "At a charge of 0, it has 1 S at 1.97 Å and 1 Cu at 2.24 Å, and one S atom has moved 0.7 Å away from it. At a charge of +1, with one unpaired electron and 42% of the atoms' spin on one Cu and one S, it has 1 S at 2.00 Å and 1 Cu at 2.37 Å.", "At a charge of −1, HSE06 leaves a force of 1.4 eV/Å, net of any in the perfect cell, on an atom of a localised state that misses being stable by 0.31 eV, so that state might gain up to some tenths of an eV by relaxing."], "on_the_method": {"known_error": "This sort of defect wasn't checked systematically, but donors' levels deeper than 0.1 eV were 0.3 eV from measured ones on average, and anion vacancies' 0.5 eV."}}, "run_times": {"this_property": ["Our DFT code, HSE06 single point with band energies (27 atoms, 3×3×3 k-mesh, bands at 5 k-points): 6.3 min on 32 vCPUs (AMD EPYC).", "Our DFT code, r²SCAN single point with band energies (27 atoms, 32 k-points, bands at 4 k-points): 13 s on 16 vCPUs (AMD EPYC).", "Our DFT code, r²SCAN DFPT Γ-point phonons, permittivity and Born charges with their ground state (27 atoms, 45 k-points, 135-point k-mesh for the density and further k-points of its own for the field's response): 14 min on 16 vCPUs (AMD EPYC).", "pydefect, finite-size charge corrections, 19 runs: 2 to 3 s each on 4 vCPUs (AMD EPYC), summing to 42 s.", "Its runs, timed or not, include those on the perfect crystal, and the semilocal search for the defect's structures."]}}